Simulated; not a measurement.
{"formula": "BaFe3(PO4)3", "space_group": "Imma", "property": "band gap and magnetic moments under pressure", "method": {"name": "r²SCAN+U (U = 2.5 eV on Fe), from cells of slightly less and more volume with the shape and atoms relaxed, at 0 K", "program": "dft", "known_error": "In our tests of r²SCAN on nine mostly stiff crystals without moments, the gap's dE/d ln V was on average 1.0 eV from the measured one and its dE/dP 7 meV per GPa, though a soft crystal's error per GPa can be many times that, and those tests say nothing of a magnet's slopes."}, "notes": ["The remaining notes are on the crystal's structure and ground state.", "In our tests on oxides, the gap in r²SCAN with a U missed measured ones by 0.5 eV on average, and was about as often too wide as too narrow.", "r²SCAN+U can choose the wrong magnetic order, or give one to a crystal that really has none."], "caution": "Some of these results are doubtful; see the notes after them.", "structure": {"cell": {"a": 10.582, "b": 13.516, "c": 6.641}, "sites": [["Ba", "4e", 0, 0.25, 0.3913], ["Fe", "4a", 0, 0, 0], ["Fe", "8g", 0.25, 0.6319, 0.25], ["P", "4e", 0, 0.25, 0.8964], ["P", "8g", 0.25, 0.0716, 0.25], ["O", "8h", 0, 0.1563, 0.0269], ["O", "8i", 0.1174, 0.25, 0.7578], ["O", "16j", 0.1378, 0.0014, 0.7942], ["O", "16j", 0.2164, 0.1339, 0.4336]], "relaxed_in": "r²SCAN+U (U = 2.5 eV on Fe)", "starting_structure": "a calculated one from the Materials Project"}, "values": {"gap_slope_with_pressure_meV_per_GPa": -0.9, "gap_slope_with_log_volume_eV": 0.11, "least_direct_gap_slope_with_log_volume_eV": 0.23, "log_moment_slope_with_log_volume": 0.05, "hydrostatic_bulk_modulus_GPa": 114}, "ground_state": {"method": "r²SCAN+U", "program": "dft", "energy_above_hull_meV_per_atom": 0, "band_gap_eV": 0.7, "magnetic_order": "ferrimagnetic", "kind_of_order_is_decided_in_this_method": false}, "notes_on_the_results": {"notes": ["With 2% less and more volume (steps of 0.02 in ln V), and the shape and atoms relaxed, in the same magnetic order, the pressure changes by +2.39 and −2.18 GPa, which is a bulk modulus of 114 GPa. Each 1% of volume changes a by 0.27%, b by 0.40% and c by 0.33%.", "The r²SCAN+U gap changes by −3 meV when squeezed and by +2 meV when stretched, so dE/d ln V is 0.11 eV and dE/dP is −0.9 meV per GPa.", "The least direct gap changes by −8 meV when squeezed and by +2 meV when stretched, so its dE/d ln V is 0.23 eV and its dE/dP is −2.0 meV per GPa. The two sides differ, so that slope is rough.", "The integral of the spin density's size, which is 0.67 μB per atom, changes by −0.10% when squeezed and by +0.09% when stretched, so d ln m/d ln V is 0.05. The net moment doesn't change.", "A slope of under 1 eV in the volume is within the method's error, so even its sign is unsure.", "The remaining notes are on the crystal's structure and ground state.", "The magnetic order is undecided, since the lowest states are too close to rank with confidence.", "The gap depends on the order: in r²SCAN+U and on the same k-points, another state, with opposed spins and no net moment, has a gap that is 0.17 eV wider."]}, "run_times": {"this_property": ["r²SCAN+U relaxation in a fixed cell, 6 runs (38 atoms, 96 k-points, spin-polarised): from 44 s (1 step) to 2.9 min (2 steps) on 16 vCPUs, summing to 10 min.", "r²SCAN+U single point with band energies, 3 runs (38 atoms, 96 k-points, spin-polarised): from 48 s to 66 s (both of those: bands at 41 k-points) on 16 vCPUs (AMD EPYC), summing to 2.9 min.", "Together these used 3.5 vCPU-hours."]}}